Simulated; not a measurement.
{"formula": "Rb4Tb3NpS8", "space_group": "R-3m", "property": "relaxed structure and formation energy", "method": {"name": "r²SCAN+rVV10", "program": "our DFT code", "known_error": "On compounds of Pa to Cm in our tests, with or without rVV10, it missed over 50 measured formation enthalpies by 0.07 to 0.08 eV per atom and 147 volumes by 2.2% on average."}, "notes": ["A learned potential took the relaxation's first steps, and DFT finished it. No distortion of lower symmetry was looked for, except any that an order of spins or orbitals brings, so the crystal may be unstable against one.", "The values with spin–orbit coupling rest on a further run, with no atom moved and the spins started along c. All the others leave it out. With Pa to Cm we haven't tested the coupling's effect on the formation energy against measurement, and it can differ much between functionals and between programs.", "The hull is built from a list of measured and predicted phases of these elements, in the same method. Most of those were relaxed by a learned potential and then loosely by DFT, which in a few left the potential's cell as it was.", "A label such as Rb1 counts that element's sites, in the structure's order.", "The formation energy is relative to bcc Rb, hcp Tb (taken without spin, though weak 5d moments would lower that metal by about 20 meV per atom in r²SCAN with 4f frozen), α-Np and orthorhombic S₈.", "Our list of phases has no other structure of this formula, so none was compared.", "Tb is calculated as trivalent, with its 4f electrons held in the core, so their moment and levels are left out. Its PAW file is pslibrary's, regenerated with an added f projector that was set by agreement with VASP.", "Holding 4f in the core leaves false steps in formation energy from one lanthanide to the next. The energy above the hull mostly cancels these steps. A frozen 4f shell overstates the lanthanides' contraction. In our r²SCAN tests against measured cells, insulators' volumes were typically 2% too large with Pr or Nd and 1 to 2% too small with Dy to Tm, against 0.5% too large with Y, La or Lu.", "A partly filled 5f shell has several states in r²SCAN, and a calculation can end in one that is up to 0.1 eV per atom above the lowest, with another gap and another ranking of the magnetic orders.", "The moments on neptunium are the spins alone, without the orbital moment, which opposes the spin and is usually as large or larger. The real moments on neptunium, and their order, may be quite different, or they may vanish.", "Neptunium has no stable isotope, so this crystal is radioactive.", "In our tests on compounds of Th, Pa and U, spin–orbit coupling's change in the formation energy was up to 0.08 eV per atom more positive in VASP than in our DFT code.", "With spin–orbit coupling a gap in r²SCAN+rVV10 is usually too narrow, so it needn't be nearer the real one than the gap without.", "Its values with spin–orbit coupling are our DFT code's without it, plus the changes that VASP finds in r²SCAN, since our DFT code can't add it with our PAW files that hold 4f electrons in the core.", "r²SCAN+rVV10 can choose the wrong magnetic order, or give one to a crystal that really has none."], "caution": "Some of these results are doubtful; see the notes after them.", "values": {"formation_energy_eV_per_atom": -2.114, "energy_above_hull_meV_per_atom": 1, "band_gap_eV": 0.89, "density_g_per_cm3": 4.95, "volume_Å3_per_atom": 27.51, "magnetic_order_without_4f_moments": "ferromagnetic", "kind_of_order_is_decided_in_this_method": false, "net_moment_without_4f_moments_μB_per_formula_unit": 4.0, "formation_energy_with_spin_orbit_eV_per_atom": -2.091, "band_gap_with_spin_orbit_eV": 0.75, "dimensions_of_bonding": 3, "is_polar": false, "nearest_neighbours_Å": {"Tb–S": 2.77, "Np–S": 2.82, "Rb–S": 3.28}, "neighbours": {"Rb1": "6 S at 3.28 Å [RbS₆ octahedron, angles 76 to 104°]", "Rb2": "6 S (2 at 3.31 and 4 at 3.32 Å) [RbS₆ octahedron, angles 76 to 104°]", "Tb": "6 S (4 at 2.77 and 2 at 2.78 Å) [TbS₆ octahedron, angles 85 to 95°]", "Np": "6 S at 2.82 Å [NpS₆ octahedron, angles 85 to 95°]", "S1": "3 Tb at 2.78 Å and 3 Rb at 3.31 Å", "S2": "2 Tb at 2.77 Å, 1 Np at 2.82 Å and 3 Rb (1 at 3.28 and 2 at 3.32 Å)"}, "lowest_mixture_of_other_formulas": [{"formula": "RbTbS2", "space_group": "R-3m", "share_of_atoms": 0.75, "formation_energy_eV_per_atom": -2.179, "structure_is_from": "the Materials Project"}, {"formula": "RbNpS2", "space_group": "R-3m", "share_of_atoms": 0.25, "formation_energy_eV_per_atom": -1.922, "structure_is_from": "Alexandria"}], "energy_above_that_mixture_meV_per_atom": 1}, "structure": {"cell": {"a": 8.174, "c": 22.815}, "sites": [["Rb", "3a", 0, 0, 0], ["Rb", "9e", 0.5, 0, 0], ["Tb", "9d", 0.5, 0, 0.5], ["Np", "3b", 0, 0, 0.5], ["S", "6c", 0, 0, 0.2315], ["S", "18h", 0.1641, 0.8359, 0.1016]], "relaxed_in": "r²SCAN+rVV10", "before_relaxation": {"source": "a calculated one from the Alexandria database", "space_group": "R-3m", "cell": {"a": 8.231, "c": 23.048}, "sites": [["Rb", "3a", 0, 0, 0], ["Rb", "9e", 0.5, 0, 0], ["Tb", "9d", 0.5, 0, 0.5], ["Np", "3b", 0, 0, 0.5], ["S", "6c", 0, 0, 0.2309], ["S", "18h", 0.1656, 0.8344, 0.1026]]}}, "notes_on_the_results": {"notes": ["Through its 6 S, Tb shares edges with 4 Tb and 2 Np. Through its 6 S, Np shares edges with 6 Tb. That count leaves out Rb.", "The magnetic order is undecided, since the lowest states are too close to rank with confidence.", "The magnetic order is in doubt, since the runs that ranked the orders may have filled the orbitals differently.", "Whether the band gap is direct is left open, since the calculated cell is nearly 4 copies of a smaller one, whose bands it folds together. r²SCAN puts the filled 5f levels of neptunium too high and the empty ones too low, so the real gap may be much wider than r²SCAN's.", "In VASP's r²SCAN, the gap with spin–orbit coupling is 0.73 eV, against 0.86 eV without it. Its band edges weren't searched for again with spin–orbit coupling, so its gap with that may be too wide."]}, "run_times": {"relaxation_and_ground_state": ["The learned potential PET-OMat, first guess at the structure, which DFT may not use (16 atoms): 7 s on 4 vCPUs (Intel Xeon).", "Our DFT code, r²SCAN+rVV10 single point, 3 runs (16 atoms, spin-polarised): from 49 s (3×3×3 k-mesh, light settings) to 96 s (25 k-points) on 4 vCPUs (Intel Xeon), summing to 3.5 min.", "Our DFT code, r²SCAN+rVV10 single point, 10 runs (spin-polarised): from 34 s (32 atoms, 16 k-points, light settings) to 9.0 min (32 atoms, 256 k-points) on 16 vCPUs (Intel Xeon), summing to 32 min.", "Our DFT code, r²SCAN+rVV10 single point (32 atoms, 256 k-points, spin-polarised): 4.3 min on 32 vCPUs (AMD EPYC).", "Our DFT code, r²SCAN+rVV10 relaxation, 3 runs (spin-polarised): from 3.4 min (16 atoms, 108 k-points, 6 steps) to 5.6 min (32 atoms, 25 k-points, 2 steps) on 16 vCPUs (Intel Xeon), summing to 13 min.", "Our DFT code, r²SCAN+rVV10 single point with band energies, 2 runs (16 atoms, 108 k-points, spin-polarised): 55 s (bands at 3 k-points) and 67 s (bands at 50 k-points) on 16 vCPUs (Intel Xeon)."]}}